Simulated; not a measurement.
{"formula": "Nb2FeAu", "space_group": "P4/mmm", "property": "magnetic ordering temperature, exchange couplings and magnons", "method": {"name": "r²SCAN linear response, with a classical Monte Carlo", "program": "The DFT code and UppASD 6.0.2"}, "notes": ["The spins are turned slightly, with all the electrons free to relax, and the energy is mapped on E = −Σ J e·e over pairs of unit vectors, so a positive J favours parallel spins.", "The model leaves out anisotropy, which can hold a collinear order against a small gain.", "The Curie–Weiss temperature is much rougher than an ordering temperature, and can have the wrong sign where couplings compete.", "A coupling's neighbours are the number of such pairs that an atom of its first site has, on average.", "The values leave out spin–orbit coupling.", "The remaining notes are on the crystal's structure and ground state.", "r²SCAN puts the magnetic metals Cr, Fe and Co too low in energy beside many of their compounds, so one that has been made can seem unstable, most of all where that element is among its competing phases.", "r²SCAN can give a metal moments that are too large, or that the real one lacks, and can choose the wrong order."], "caution": "Some of these results are doubtful; see the notes after them.", "values": {"neel_temperature_K": null, "mean_field_temperature_K": null, "curie_weiss_temperature_K": 88, "model_keeps_the_order": false, "magnon_bandwidth_meV": null, "mean_spins_with_what_they_induce_μB": {"Fe": 1.9}, "chief_couplings": [{"pair": "Fe–Fe", "distance_Å": 2.91, "neighbours": 2, "spins": "opposed", "J_meV": -20.2}, {"pair": "Fe–Fe", "distance_Å": 2.91, "neighbours": 2, "spins": "parallel", "J_meV": -6.1}, {"pair": "Fe–Fe", "distance_Å": 4.12, "neighbours": 4, "spins": "opposed", "J_meV": -4.0}, {"pair": "Fe–Fe", "distance_Å": 5.82, "neighbours": 4, "spins": "parallel", "J_meV": 10.9}, {"pair": "Fe–Fe", "distance_Å": 6.51, "neighbours": 8, "spins": "half opposed", "J_meV": 2.0}, {"pair": "Fe–Fe", "distance_Å": 7.6, "neighbours": 2, "spins": "parallel", "J_meV": 2.0}, {"pair": "Fe–Fe", "distance_Å": 8.14, "neighbours": 8, "spins": "half opposed", "J_meV": 0.8}, {"pair": "Fe–Fe", "distance_Å": 8.73, "neighbours": 2, "spins": "parallel", "J_meV": 3.0}, {"pair": "Fe–Fe", "distance_Å": 8.73, "neighbours": 2, "spins": "opposed", "J_meV": 0.9}]}, "structure": {"cell": {"a": 2.91, "c": 7.6}, "sites": [["Nb", "2g", 0, 0, 0.218], ["Fe", "1c", 0.5, 0.5, 0], ["Au", "1d", 0.5, 0.5, 0.5]], "relaxed_in": "r²SCAN", "starting_structure": "a calculated one from the Alexandria database"}, "ground_state": {"method": "r²SCAN", "program": "dft", "energy_above_hull_meV_per_atom": 112, "magnetic_order": "antiferromagnetic"}, "notes_on_the_results": {"notes": ["In this calculation it is a metal.", "All of one atom's couplings add up to: Fe +92.6 meV. In such a sum each counts as positive where it favours this order. The model fades them out between 12 and 24 Å, and each sum is of the faded ones, though the chief couplings are given whole. Pairs that the crystal's symmetry relates have different couplings in this order, which no Heisenberg model on a rigid lattice would give. One cause may be that the order strains the cell, so that the pairs' lengths differ from those listed by up to 0.10 Å. The couplings are therefore averaged, and then add up to: Fe +61.8 meV. In the model, parallel spins lie 20 meV per spin above this order, with the structure held.", "Cooled in UppASD, the model ends in another collinear order, 3.4 meV per spin below this order. That gain is 9.8% of the cooled state's energy. In that state the Fe–Fe pairs at 2.91 Å that are parallel in this order have a mean cosine of −1.00, and the Fe–Fe pairs at 4.12 Å that are opposed in this order have a mean cosine of +1.00. That is for the averaged couplings. With those that were calculated, a small turn lowers this order's energy.", "In a classical Monte Carlo (UppASD) the cooled state orders at 172 K, against 265 K in mean field. Since that state isn't the collinear order that was calculated, neither of its temperatures is given as a value. Couplings from small turns may not hold so far from the calculated order, so they suggest only that turning some spins would lower it.", "The response is on a k-mesh of 900 points, with a smearing of 0.1 eV.", "A metal's distant couplings converge slowly. In our test on 142 metals of up to 16 atoms, by the force theorem, a k-mesh 1.5 times as fine, with the couplings faded out by 36 Å, changed the mean-field temperature by a median 1%. It changed those stiffnesses and magnon speeds that we would give as values by a median 3%, and one in ten by over 14%, and it reversed the order's stability against small turns in 9 of the metals.", "The remaining notes are on the crystal's structure and ground state.", "In its magnetic order, a distortion strains the crystal by up to 1.1%, which is averaged out in the structure that is given."]}, "run_times": {"this_property": ["r²SCAN single point (8 atoms, 120 k-points, spin-polarised, light settings): 12 s on 4 vCPUs (Intel Xeon).", "r²SCAN single point with exchange couplings (8 atoms, 900 k-points, spin-polarised): 11 min on 16 vCPUs (Intel Xeon).", "UppASD, classical Heisenberg Monte Carlo temperature scan with the model's ground state (2 spins and 894 couplings per cell, supercells of some thousands of spins): 11 min on 2 vCPUs (AMD EPYC).", "Together these used 3.3 vCPU-hours."]}}